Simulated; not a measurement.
{"formula": "Cs2Te4O9", "space_group": "I-42d", "property": "spin–orbit splittings at the band edges", "method": {"name": "r²SCAN with spin–orbit coupling", "program": "dft", "known_error": "In our tests on 11 semiconductors with no atom heavier than tellurium, r²SCAN's split-off energies were typically 5% under the measured ones (in Carrier and Wei, arXiv:cond-mat/0403409), while its gaps are usually too narrow, and its spin splittings have had only one test against measurement (Sakano et al., arXiv:1205.3005)."}, "notes": ["The bands, and so the gap, were made self-consistent with spin–orbit coupling, with no atom moved.", "The remaining notes are on the crystal's structure and ground state.", "The gap in r²SCAN is typically 20 to 30% too narrow, by our tests."], "values": {"r²SCAN_gap_without_the_coupling_eV": 3.06, "r²SCAN_gap_with_the_coupling_eV": 3.01, "valence_top_at": "Γ", "conduction_bottom_at": "Γ", "valence_spin_splitting_meV": 0, "valence_spin_splitting_coefficient_α_eV_Å": "under 0.05", "conduction_spin_splitting_meV": 0, "conduction_spin_splitting_coefficient_α_eV_Å": "under 0.05"}, "structure": {"cell": {"a": 10.8, "c": 20.615}, "sites": [["Cs", "8c", 0, 0, 0.2455], ["Cs", "8d", 0.2803, 0.25, 0.125], ["Te", "16e", 0.1108, 0.1341, 0.4283], ["Te", "16e", 0.1212, 0.1247, 0.9381], ["O", "8c", 0, 0, 0.398], ["O", "16e", 0.0039, 0.7015, 0.7661], ["O", "16e", 0.0544, 0.2147, 0.3482], ["O", "16e", 0.0658, 0.1714, 0.0207], ["O", "16e", 0.1739, 0.7144, 0.0527]], "relaxed_in": "r²SCAN", "starting_structure": "a calculated one from the Materials Project"}, "ground_state": {"method": "r²SCAN", "program": "dft", "energy_above_hull_meV_per_atom": 0, "magnetic_order": "none"}, "notes_on_the_results": {"notes": ["Without the coupling, neither edge is a threefold level that lies clear of the other bands, so no split-off energy is given.", "Spins at the valence edge: the band's two branches lie within 1 meV of each other. Near Γ they have no splitting that is linear in k, or one with a coefficient under 0.05 eV Å. The fit gives about 0.005, which is too small to be resolved here.", "Spins at the conduction edge: the band's two branches lie within 1 meV of each other. Near Γ they have no splitting that is linear in k, or one with a coefficient under 0.05 eV Å. The fit gives about 0.019, which is too small to be resolved here."]}, "run_times": {"this_property": ["r²SCAN+SOC single point with band energies (60 atoms, 16 k-points, with a search for the band edges over many further k-points): 6.1 min on 16 vCPUs (AMD EPYC)."]}}